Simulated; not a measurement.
{"formula": "Ba2V3F12", "space_group": "P-1", "property": "orbital make-up of the electronic states", "method": {"name": "r²SCAN+U (U = 1 eV on V), with Löwdin's projections of the states", "program": "our DFT code", "known_error": "In our tests on eleven compounds of Cr to Ni, VASP's U, which acts on other orbitals than our DFT code's, gave the d states 1 to 9 points more of the valence edge, in one made the lowest empty state another band's, and moved the d states' centre up by up to 0.4 eV and the anion's p down by up to 0.6 in the five where those were compared, while another choice of orbitals often changes a share by 10 to 60% of itself."}, "notes": ["Our DFT code projects the states on free atoms' orbitals, made orthogonal by Löwdin's method, and our own script averages over energy, so counts and shares are approximate.", "A shell's centre is the mean energy of the middle 80% of its filled states, over all its element's atoms, and its marks are the means around their 10% and 90% points. Its count includes its share of the bonds, so a formally empty shell has one too.", "What a shell has below the lowest energy that is counted, as in the 2s bands of N, O and F, is left out, so its count can be short.", "Energies are from the valence-band top, and states are counted down to −12 eV, or −17 for Ba 5p. A shell may have gaps between its marks, so its centre is a mean and needn't be a level. Weight in a distant band can pull a mark far out, and the centre too.", "The U lowers the filled states of the shell that it acts on and raises the empty ones, so these figures depend on its size.", "The shares of the highest filled and the lowest empty state are means over any states that are degenerate with them. Those within 0.3 eV can differ, since a flatter band nearby can outweigh that state.", "The rest of the states lies in shells that aren't named, such as most elements' outer s, or in no orbital, as between the atoms. Most metals' empty p shells aren't projected on, so their neighbours' counts and shares take in part of that weight.", "The empty d shell of Ba is projected on for the shares, and not for the counts.", "The d shell of Ba is wide enough to take in part of the neighbours' states, so its weight in the filled states can be too high.", "These states are calculated without spin–orbit coupling, which would split Ba 5p.", "The remaining notes are on the crystal's structure and ground state.", "In our tests on five chlorides and bromides, the gap in r²SCAN with a U was up to 1.5 eV too narrow. We have tested no fluoride, whose gap may be several eV too narrow.", "r²SCAN+U can choose the wrong magnetic order, or give one to a crystal that really has none."], "caution": "The crystal's structure or ground state is in some doubt; see the notes after the results.", "structure": {"cell": {"a": 5.351, "b": 6.964, "c": 7.545, "alpha": 63.71, "beta": 69.87, "gamma": 73.81}, "sites": [["Ba", "2i", 0.2088, 0.2938, 0.2597], ["V", "1a", 0, 0, 0], ["V", "2i", 0.441, 0.7218, 0.3348], ["F", "2i", 0.0252, 0.7162, 0.012], ["F", "2i", 0.0943, 0.8849, 0.2576], ["F", "2i", 0.2502, 0.4643, 0.5417], ["F", "2i", 0.3051, 0.8495, 0.5419], ["F", "2i", 0.3869, 0.0118, 0.8483], ["F", "2i", 0.4774, 0.4125, 0.862]], "relaxed_in": "r²SCAN+U (U = 1 eV on V)", "starting_structure": "a guess, made by putting other elements into another crystal's structure, and relaxing or resizing it with learned potentials"}, "values": {"filled_shells": {"Ba 5p": {"electrons_per_atom": 6.0, "centre_eV": -12.99, "lower_mark_eV": -13.1, "upper_mark_eV": -12.2}, "V 3d": {"electrons_per_atom": 3.1, "centre_eV": -2.81, "lower_mark_eV": -7.5, "upper_mark_eV": -0.4}, "F 2p": {"electrons_per_atom": 5.6, "centre_eV": -6.15, "lower_mark_eV": -7.6, "upper_mark_eV": -5.0}}, "shares_within_0.3_eV_of_the_valence_band_top_percent": {"V 3d": 90, "F 2p": 9, "the rest": 1}, "shares_within_0.3_eV_of_the_conduction_band_bottom_percent": {"V 3d": 87, "F 2p": 11, "the rest": 1}, "shares_of_the_highest_filled_state_percent": {"V 3d": 89, "F 2p": 10, "the rest": 1}, "shares_of_the_lowest_empty_state_percent": {"V 3d": 89, "F 2p": 10, "the rest": 1}, "other_spins_edge_below_the_valence_band_top_eV": 4.61, "other_spins_edge_above_the_conduction_band_bottom_eV": 1.54, "top_and_bottom_have_opposite_spins": false}, "ground_state": {"method": "r²SCAN+U", "program": "our DFT code", "energy_above_hull_meV_per_atom": 10, "magnetic_order": "ferromagnetic", "kind_of_order_is_decided_in_this_method": false}, "notes_on_the_results": {"notes": ["The highest energy at which Ba 5p holds most of the states is −12.86 eV, and the next band begins 4.35 eV above that.", "The remaining notes are on the crystal's structure and ground state.", "The magnetic order is undecided, since the lowest states are too close to rank with confidence.", "The electrons with a U may settle in several states, and this is the lowest that a search found in this cell."]}, "run_times": {"this_property": ["Our DFT code, r²SCAN+U single point with density of states, 2 runs (17 atoms, 150 k-points, 891-point k-mesh for the density of states, spin-polarised): 1.9 to 2.5 min each on 16 vCPUs (AMD EPYC).", "Of these, the runs added for the analysis of the shells (methods run: r²SCAN+U) used 30 vCPU-minutes.", "Of these, the runs added for the analysis of the band edges (methods run: r²SCAN+U) used 41 vCPU-minutes.", "A calculation may also rest on runs that weren't added for it."]}}